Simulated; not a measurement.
{"formula": "TiS3", "space_group": "P2_1/m", "property": "a first look at the phonon spectrum and its stability", "method": {"name": "harmonic phonons in a learned potential, starting from the crystal as relaxed in r²SCAN+rVV10", "program": "the learned potential PET-MAD", "settings": {"potential": "PET-MAD"}, "run_in": "PET-MAD", "by_quantity": ["standard entropy: PET-MAD, harmonic, on a structure that the potential relaxed and DFT didn't, at 298 K", "heat capacity: PET-MAD, harmonic, at constant volume, on a structure that the potential relaxed and DFT didn't, at 298 K", "highest phonon at Γ without LO–TO splitting: PET-MAD, harmonic, on a structure that the potential relaxed and DFT didn't"], "in_general": "The potential, and not DFT, relaxes the crystal. Force constants come from moving each atom in a supercell. A potential has no electric fields or spins, so the LO–TO splitting is missing. In PET-MAD, 14 of 217 non-magnetic crystals known at room temperature have imaginary modes, and nine in ten of the stable ones' entropies lie within 8% of measured ones (CRC Handbook; Robie and Hemingway, 1995). The potential gives the forces, and no DFT is run. Our own scripts relax the crystal, and find the force constants and frequencies at the calculated wavevectors. phonopy interpolates, and the scripts sum over its modes.", "caveats": ["The potential has no electric fields, so a polar insulator's LO–TO splitting is missing, and the top of its spectrum may be too low. PET-MAD learned no dispersion forces, so the low modes that move whole layers, chains or molecules are unsure."]}, "notes": ["Harmonic phonons in the learned potential PET-MAD, which learned r²SCAN, from moving each atom in a supercell at least 16 Å across. The potential itself relaxed the crystal, to 19.41 Å³ per atom, and every value here is for that structure, which DFT didn't relax. The potential has no electric fields, so a polar insulator's LO–TO splitting is missing, and the top of its spectrum may be too low. PET-MAD learned no dispersion forces, so the low modes that move whole layers, chains or molecules are unsure.", "Dispersion: every mode's frequency in cm⁻¹ along three lines from Γ, in the reciprocal axes of the conventional cell, up to the wave that doubles the primitive cell. A point with * is interpolated."], "caution": "Some of these results are doubtful; see the notes after them.", "structure": {"cell": {"a": 4.996, "b": 3.402, "c": 8.818, "beta": 97.44}, "sites": [["Ti", "2e", 0.2155, 0.25, 0.3476], ["S", "2e", 0.0293, 0.25, 0.822], ["S", "2e", 0.6227, 0.25, 0.8254], ["S", "2e", 0.7381, 0.25, 0.4498]], "relaxed_in": "r²SCAN+rVV10", "starting_structure": "a measured one from the Crystallography Open Database"}, "values": {"has_no_imaginary_phonon_by_a_learned_potential": true, "lowest_optical_phonon_at_Γ_(negative_if_imaginary)_by_a_learned_potential_in_cm⁻¹": 74, "highest_phonon_at_Γ_without_the_LO_shift_by_a_learned_potential_in_cm⁻¹": 578, "lowest_phonon_among_the_waves_that_double_the_cell_(negative_if_imaginary)_by_a_learned_potential_in_cm⁻¹": 15, "most_imaginary_phonon_(negative_or_0_if_there_is_none)_by_a_learned_potential_in_cm⁻¹": 0, "top_of_the_phonon_spectrum_by_a_learned_potential_in_cm⁻¹": 581, "mean_phonon_frequency_by_a_learned_potential_in_cm⁻¹": 249, "ratio_of_the_lowest_phonon_gap's_upper_edge_to_its_lower_(1_if_there_is_no_gap)_by_a_learned_potential": 1.06, "zero-point_energy_by_a_learned_potential_in_meV_per_atom": 46.2, "vibrational_entropy_at_298_K_by_a_learned_potential_in_J/(K·mol_of_atoms)": 25.5, "harmonic_heat_capacity_at_298_K_by_a_learned_potential_in_J/(K·mol_of_atoms)": 21.8}, "notes_on_the_results": {"notes": ["Stability: no mode is imaginary at the wavevectors that were calculated, and the interpolation finds none between them, though it can miss a weak instability to a uniform strain.", "At Γ the optical modes are at 74, 107, 110, 110, 111, 118, 161, 198, 217, 234, 272, 283, 284, 291, 292, 296, 314, 358, 385, 576 and 578 cm⁻¹. The whole spectrum's top is 581 cm⁻¹.", "On the zone's boundary, where a wave doubles the cell, the lowest mode at each point is 15 cm⁻¹ at q = (0, 0, 1/2), 78 cm⁻¹ at q = (0, 1/2, 0), 78 cm⁻¹ at q = (0, 1/2, 1/2), 83 cm⁻¹ at q = (1/2, 0, 0), 84 cm⁻¹ at q = (1/2, 0, 1/2), 132 cm⁻¹ at q = (1/2, 1/2, 0) and 133 cm⁻¹ at q = (1/2, 1/2, 1/2). The softest has 67% of its kinetic energy on S and 33% on Ti, and moves the atoms mostly along a. Here q is in the reciprocal axes of the conventional cell.", "Branches, with each element's share of their kinetic energy: 20 from 0 to 327 cm⁻¹ (75% S, 25% Ti); 2 from 347 to 391 cm⁻¹ (51% Ti, 49% S); 2 from 558 to 581 cm⁻¹ (99% S). The widest gap between them spans 167 cm⁻¹. The lowest gap runs from 327 to 347 cm⁻¹, and the frequency of its upper edge is 1.06 times that of its lower edge.", "The mean frequency is 249 cm⁻¹. By element it is 242 for Ti and 251 for S. At 298 K the root-mean-square displacement along one axis, averaged over all directions, is 0.089 Å for Ti and 0.104 Å for S. No displacement here counts as a value, and each may be far off, since they rest on a mode that is too near zero beside the calculation's noise.", "The zero-point energy is 46.2 meV per atom, and the vibrational free energy, with it, is 9 meV per atom at 298 K, −99 at 600 K and −299 at 1000 K. At 298 K the entropy is 25.5 and the heat capacity at constant volume 21.8 J/(K·mol of atoms), which is 87% of 3R. These leave out anharmonicity, thermal expansion and any part of the electrons or spins.", "Along (ζ, 0, 0), ζ = 0: 0 (×3), 74, 107, 110, 110, 111, 118, 161, 198, 217, 234, 272, 283, 284, 291, 292, 296, 314, 358, 385, 576, 578; ζ = 1/8*: 18, 29, 39, 86, 105, 115, 115, 117, 122, 159, 203, 216, 233, 273, 274, 289, 291, 292, 299, 316, 358, 383, 577, 579; ζ = 1/4*: 42, 53, 74, 101, 108, 124, 124, 127, 132, 154, 212, 217, 231, 260, 274, 289, 290, 294, 305, 320, 361, 378, 578, 581; ζ = 3/8*: 68, 70, 94, 96, 123, 127, 134, 136, 144, 154, 220, 220, 228, 244, 276, 285, 291, 295, 314, 322, 364, 373, 577, 580; ζ = 1/2: 83, 85, 89, 92, 127, 128, 138, 140, 152, 153, 223, 224, 229, 231, 280, 281, 292, 294, 320, 320, 368, 368, 576, 579.", "Along (0, ζ, 0), ζ = 0: as above; ζ = 1/8*: 33, 45, 76, 80, 95, 101, 133, 134, 152, 155, 209, 230, 242, 265, 282, 284, 291, 299, 309, 320, 349, 375, 574, 576; ζ = 1/4: 76, 81, 82, 103, 106, 130, 168, 169, 171, 193, 227, 249, 253, 267, 272, 280, 283, 293, 315, 318, 356, 359, 570, 570; ζ = 3/8*: 79, 79, 127, 136, 140, 142, 185, 194, 204, 211, 236, 252, 255, 264, 275, 279, 280, 281, 308, 313, 350, 362, 563, 565; ζ = 1/2: 78 (×2), 152 (×2), 164 (×2), 187 (×2), 198 (×2), 245 (×2), 271 (×2), 276 (×2), 278 (×2), 310 (×2), 353 (×2), 562 (×2).", "Along (0, 0, ζ), ζ = 0: as above; ζ = 1/8*: 6, 9, 14, 73, 108, 110, 110, 111, 117, 160, 199, 217, 234, 272, 283, 285, 290, 292, 296, 314, 357, 386, 576, 578; ζ = 1/4*: 10, 17, 26, 72, 108, 108, 110, 111, 116, 158, 199, 218, 234, 272, 283, 286, 290, 292, 296, 314, 356, 388, 575, 578; ζ = 3/8*: 14, 22, 34, 71, 107, 109, 110, 112, 115, 156, 200, 218, 234, 272, 283, 287, 290, 293, 296, 315, 356, 390, 574, 577; ζ = 1/2: 15, 24, 37, 70, 106, 109, 109, 113, 114, 155, 200, 219, 234, 271, 283, 288, 290, 293, 296, 315, 355, 391, 574, 577."]}, "run_times": {"this_calculation": ["The learned potential PET-MAD, relaxation, and finite-displacement phonons in a supercell (256 atoms, 48 displacements): 52 s on 4 vCPUs (AMD EPYC).", "phonopy, phonon spectrum and thermal properties from given force constants (8 atoms): 1 s on 4 vCPUs (Intel Xeon).", "phonopy, phonon dispersion from given force constants (8 atoms): 2 s on 4 vCPUs (Intel Xeon).", "Together these used 3.7 vCPU-minutes."]}}